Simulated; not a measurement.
{"formula": "Sr2Ir3PdGe4", "space_group": "P-4m2", "property": "electric field gradients and quadrupole couplings", "method": {"name": "r²SCAN", "program": "our DFT code", "known_error": "These runs use's own PAW data, which differ from the ground state's."}, "notes": ["The gradients are for atoms at rest. Vzz is the tensor's principal value of largest size. A coupling is the size of eQVzz/h, for the isotope's tabulated quadrupole moment Q (Stone, IAEA, INDC(NDS)-0833, 2021). A site's number counts its element's sites in the structure's order.", "Spin–orbit coupling is left out, which can move the gradients at and beside Ir. In our tests it moved some heavy elements' by next to nothing, and Bi's in Bi₂Se₃ by over half."], "caution": "Some of these results are doubtful; see the notes after them.", "values": {"sites": {"Sr": {"Vzz_1e21_V_per_m2": 2.19, "asymmetry": 0.65, "isotope": "87Sr", "quadrupole_coupling_size_MHz": 16.2, "highest_NQR_line_MHz": 2.6}, "Ir1": {"Vzz_1e21_V_per_m2": 3.49, "asymmetry": 0.0, "Vzz_axis": "along c", "isotope": "191Ir", "quadrupole_coupling_size_MHz": 68.8, "highest_NQR_line_MHz": 34.4}, "Ir2": {"Vzz_1e21_V_per_m2": -7.58, "asymmetry": 0.09, "Vzz_axis": "along c (towards a neighbouring Ge)", "isotope": "191Ir", "quadrupole_coupling_size_MHz": 150, "highest_NQR_line_MHz": 74.9}, "Pd": {"Vzz_1e21_V_per_m2": 7.76, "asymmetry": 0.0, "isotope": "105Pd", "quadrupole_coupling_size_MHz": 124, "highest_NQR_line_MHz": 37.2}, "Ge1": {"Vzz_1e21_V_per_m2": -5.01, "asymmetry": 0.0, "isotope": "73Ge", "quadrupole_coupling_size_MHz": 23.8, "highest_NQR_line_MHz": 3.96}, "Ge2": {"Vzz_1e21_V_per_m2": -5.97, "asymmetry": 0.0, "isotope": "73Ge", "quadrupole_coupling_size_MHz": 28.3, "highest_NQR_line_MHz": 4.72}, "Ge3": {"Vzz_1e21_V_per_m2": 5.61, "asymmetry": 0.86, "isotope": "73Ge", "quadrupole_coupling_size_MHz": 26.6, "highest_NQR_line_MHz": 4.16}}}, "structure": {"cell": {"a": 4.351, "c": 10.056}, "sites": [["Sr", "2g", 0, 0.5, 0.253], ["Ir", "1a", 0, 0, 0], ["Ir", "2g", 0, 0.5, 0.6245], ["Pd", "1b", 0.5, 0.5, 0], ["Ge", "1c", 0.5, 0.5, 0.5], ["Ge", "1d", 0, 0, 0.5], ["Ge", "2g", 0, 0.5, 0.872]], "relaxed_in": "r²SCAN", "starting_structure": "a calculated one from the Alexandria database"}, "ground_state": {"method": "r²SCAN", "program": "our DFT code", "energy_above_hull_meV_per_atom": 66, "magnetic_order": "none"}, "notes_on_the_results": {"notes": ["By Löwdin's projections in our DFT code, Ir1's d orbitals hold 8.12 electrons, and dxy + dx²−y² − (dxz + dyz)/2 − dz² is −0.24, with z along the axis of Vzz; Ir2's d orbitals hold 8.14 electrons, and dxy + dx²−y² − (dxz + dyz)/2 − dz² is −0.02, with z along the axis of Vzz. These counts move charge from anions to cations, so they compare only between sites with like neighbours, and to about 0.03 electron. A positive imbalance makes Vzz more positive, but uneven p orbitals, which aren't counted, often outweigh it.", "The gradient at Pd is what is left of large parts that cancel. In our repeats of gradients over 0.3 × 10²¹ V/m² that passed our other checks, our DFT code's and VASP's sizes differed by over a quarter at 3 of 36 sites of Pd.", "The gradient at Ir1 and Ir2 is less sure than the known error says.", "At Sr, Pd, Ge1, Ge2 and Ge3, a coarser mesh of k-points may change the gradient by up to a quarter, or by 0.04 × 10²¹ V/m² where it is small.", "Where the asymmetry is near 1, Vzz's sign and axis say little."]}, "run_times": {"this_property": ["Our DFT code, r²SCAN single point with electric field gradients (10 atoms, 2,048 k-points): 98 s on 4 vCPUs (Intel Xeon).", "Our DFT code, r²SCAN single point with electric field gradients on a coarser k-mesh as a check (10 atoms, 968 k-points): 95 s on 4 vCPUs (Intel Xeon).", "Our DFT code, r²SCAN single point (10 atoms, 486 k-points): 57 s on 4 vCPUs (AMD EPYC).", "Together these used 17 vCPU-minutes."]}}